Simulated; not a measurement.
{"formula": "Ba3Mg2Ag4", "space_group": "C2/m", "property": "Bader charges", "method": {"name": "r²SCAN, with Bader's analysis of the density", "program": "our DFT code", "known_error": "In our tests on over 100 crystals, our DFT code's and VASP's mean charges of an element differed by 0.01 e in the median, and by about 0.3 e at most, in perchlorates, where our DFT code's match a calculation with all the electrons."}, "notes": ["Sites are numbered by element in the order of the structure's list, and are given only where an element's atoms differ by 0.05 e or more.", "A Bader charge is not an oxidation state: in a salt it's usually smaller, and in an alloy it also counts how the atoms share the space.", "Our own script averages the atoms' charges, and gives any maximum of the density on a bond between two like atoms of a non-metal or metalloid to those atoms.", "Electrons between the atoms, as in an electride, count as an atom's unless the density has a maximum there."], "values": {"mean_charges_e": {"Ba": 1.16, "Mg": 1.02, "Ag": -1.38}, "charges_of_unlike_sites_e": {"Ba1": 1.23, "Ba2": 1.12, "Ag1": -1.64, "Ag2": -1.12}, "mean_basin_volumes_Å3": {"Ba": 31.0, "Mg": 14.3, "Ag": 38.9}}, "structure": {"cell": {"a": 12.591, "b": 4.879, "c": 9.642, "beta": 110.61}, "sites": [["Ba", "2a", 0, 0, 0], ["Ba", "4i", 0.3717, 0, 0.3023], ["Mg", "4i", 0.322, 0, 0.6511], ["Ag", "4i", 0.0921, 0, 0.4255], ["Ag", "4i", 0.2753, 0, 0.9303]], "relaxed_in": "r²SCAN", "starting_structure": "a calculated one from the Alexandria database"}, "ground_state": {"method": "r²SCAN", "program": "our DFT code", "energy_above_hull_meV_per_atom": 34, "magnetic_order": "none"}, "run_times": {"this_property": ["Our DFT code, r²SCAN single point with Bader charges (9 atoms, 375 k-points): 18 s on 16 vCPUs (AMD EPYC)."]}}